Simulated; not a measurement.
{"formula": "Ta5Nb4Au", "space_group": "P4/mmm", "property": "relaxed structure and formation energy", "method": {"name": "r²SCAN", "program": "dft", "known_error": "On alloys and other crystals with few anions or none in our tests, it missed measured formation enthalpies by 0.05 eV per atom and volumes by 1.5% on average. Its competing phases and elements may have used any of our builds. Put on one zero, their energies agreed within 0.13 meV per atom in nine of ten, but about one magnetic run in fifty ended in another state."}, "notes": ["A learned potential took the relaxation's first steps, and DFT finished it. No distortion of lower symmetry was looked for, except any that an order of spins or orbitals brings, so the crystal may be unstable against one.", "The values with spin–orbit coupling rest on a further run, with no atom moved. All the others leave it out.", "The hull is built from a list of measured and predicted phases of these elements, in the same method. Most of those were relaxed by a learned potential and then loosely by DFT, which in a few left the potential's cell as it was.", "In our tests the cohesive energies of 22 transition metals missed by 0.4 eV per atom on average, and a compound carries its elements' errors in proportion.", "The states at the Fermi level are averaged over about 0.1 eV.", "A label such as Ta1 counts that element's sites, in the structure's order.", "The formation energy is relative to bcc Ta, bcc Nb and fcc Au.", "Our list of phases has no other structure of this formula, so none was compared."], "values": {"formation_energy_eV_per_atom": -0.021, "energy_above_hull_meV_per_atom": 48, "cohesive_energy_eV_per_atom": 6.91, "band_gap_eV": 0.0, "states_at_fermi_level_per_eV_per_atom": 0.99, "unenhanced_sommerfeld_coefficient_mJ_per_K2_per_mol_of_atoms": 2.34, "density_g_per_cm3": 13.63, "volume_Å3_per_atom": 17.94, "magnetic_order": "none", "formation_energy_with_spin_orbit_eV_per_atom": -0.031, "band_gap_with_spin_orbit_eV": 0.0, "states_at_fermi_level_with_spin_orbit_per_eV_per_atom": 1.0, "dimensions_of_bonding": 3, "is_polar": false, "nearest_neighbours_Å": {"Ta–Nb": 2.8, "Ta–Au": 2.88}, "neighbours": {"Ta1": "8 Nb at 2.86 Å and 6 Ta (2 at 3.31 and 4 at 3.33 Å)", "Ta2": "8 Nb (4 at 2.85 and 4 at 2.90 Å) and 6 Ta (1 at 3.12, 1 at 3.31 and 4 at 3.33 Å)", "Ta3": "4 Nb at 2.80 Å, 4 Au at 2.88 Å and 6 Ta (1 at 3.12, 1 at 3.32 and 4 at 3.33 Å)", "Nb1": "8 Ta (4 at 2.86 and 4 at 2.90 Å) and 6 Nb (1 at 3.24, 1 at 3.29 and 4 at 3.33 Å)", "Nb2": "8 Ta (4 at 2.80 and 4 at 2.85 Å), 1 Au at 3.17 Å and 5 Nb (1 at 3.29 and 4 at 3.33 Å)", "Au": "8 Ta at 2.88 Å, 2 Nb at 3.17 Å and 4 Au at 3.33 Å"}, "lowest_mixture_of_other_formulas": [{"formula": "TaNb12Au3", "space_group": "Pmmm", "share_of_atoms": 0.533, "formation_energy_eV_per_atom": -0.121, "structure_is_by_analogy": true}, {"formula": "Ta", "space_group": "P-42_1m", "share_of_atoms": 0.467, "formation_energy_eV_per_atom": -0.01, "lies_below_the_elements_reference": true, "structure_is_from": "the Materials Project"}], "energy_above_that_mixture_meV_per_atom": 48}, "structure": {"cell": {"a": 3.331, "c": 16.17}, "sites": [["Ta", "1a", 0, 0, 0], ["Ta", "2g", 0, 0, 0.2044], ["Ta", "2g", 0, 0, 0.3975], ["Nb", "2h", 0.5, 0.5, 0.1002], ["Nb", "2h", 0.5, 0.5, 0.3039], ["Au", "1d", 0.5, 0.5, 0.5]], "relaxed_in": "r²SCAN", "before_relaxation": {"source": "a calculated one from the Alexandria database", "space_group": "P4/mmm", "cell": {"a": 3.346, "c": 16.246}, "sites": [["Ta", "1a", 0, 0, 0], ["Ta", "2g", 0, 0, 0.2036], ["Ta", "2g", 0, 0, 0.3967], ["Nb", "2h", 0.5, 0.5, 0.1], ["Nb", "2h", 0.5, 0.5, 0.3032], ["Au", "1d", 0.5, 0.5, 0.5]]}}, "notes_on_the_results": {"notes": ["No lower state came from starting with parallel or opposed spins."]}, "run_times": {"relaxation_and_ground_state": ["The learned potential PET-MAD, first guess at the structure, which DFT may not use (10 atoms): 17 s on 4 vCPUs (AMD EPYC).", "r²SCAN single point, 16 runs (10 atoms): from 10 s (256 k-points, light settings) to 32 s (256 k-points, spin-polarised, light settings) on 4 vCPUs (AMD EPYC), summing to 5.8 min.", "r²SCAN single point, 4 runs (20 atoms, 128 k-points, spin-polarised, light settings): 13 to 17 s each on 16 vCPUs (AMD EPYC), summing to 59 s.", "r²SCAN relaxation, 2 runs (10 atoms): 10 s (484 k-points, 5 steps) and 11 s (256 k-points, 6 steps) on 16 vCPUs (AMD EPYC).", "r²SCAN single point with band energies (10 atoms, 288 k-points, bands at 141 k-points): 9 s on 16 vCPUs (AMD EPYC).", "r²SCAN single point with density of states (10 atoms, 98 k-points, 784-point k-mesh for the density of states): 17 s on 4 vCPUs (AMD EPYC).", "r²SCAN+SOC single point with density of states (10 atoms, 98 k-points, 784-point k-mesh for the density of states): 25 s on 16 vCPUs (AMD EPYC).", "Together these used 56 vCPU-minutes."]}}